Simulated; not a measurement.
{"formula": "Ni5AuGa4", "space_group": "P4/mmm", "property": "relaxed structure and formation energy", "method": {"name": "r²SCAN", "program": "dft", "known_error": "On alloys and other crystals with few anions or none in our tests, it missed measured formation enthalpies by 0.05 eV per atom and volumes by 1.5% on average. Its competing phases and elements may have used any of our builds. Put on one zero, their energies agreed within 0.13 meV per atom in nine of ten, but about one magnetic run in fifty ended in another state."}, "notes": ["A learned potential took the relaxation's first steps, and DFT finished it. No distortion of lower symmetry was looked for, except any that an order of spins or orbitals brings, so the crystal may be unstable against one.", "The values with spin–orbit coupling rest on a further run, with no atom moved. All the others leave it out.", "The hull is built from a list of measured and predicted phases of these elements, in the same method. Most of those were relaxed by a learned potential and then loosely by DFT, which in a few left the potential's cell as it was.", "In our tests the cohesive energies of 22 transition metals missed by 0.4 eV per atom on average, and a compound carries its elements' errors in proportion.", "The states at the Fermi level are averaged over about 0.1 eV.", "A label such as Ni1 counts that element's sites, in the structure's order.", "The formation energy is relative to ferromagnetic fcc Ni, fcc Au and α-Ga.", "Our list of phases has no other structure of this formula, so none was compared."], "values": {"formation_energy_eV_per_atom": -0.294, "energy_above_hull_meV_per_atom": 54, "cohesive_energy_eV_per_atom": 4.1, "band_gap_eV": 0.0, "states_at_fermi_level_per_eV_per_atom": 0.45, "unenhanced_sommerfeld_coefficient_mJ_per_K2_per_mol_of_atoms": 1.07, "density_g_per_cm3": 10.38, "volume_Å3_per_atom": 12.31, "magnetic_order": "none", "formation_energy_with_spin_orbit_eV_per_atom": -0.297, "band_gap_with_spin_orbit_eV": 0.0, "states_at_fermi_level_with_spin_orbit_per_eV_per_atom": 0.46, "dimensions_of_bonding": 3, "is_polar": false, "nearest_neighbours_Å": {"Ni–Ga": 2.43, "Ni–Au": 2.7}, "neighbours": {"Ni1": "8 Ga at 2.49 Å and 6 Ni (2 at 2.86 and 4 at 2.88 Å)", "Ni2": "8 Ga (4 at 2.49 and 4 at 2.51 Å) and 6 Ni (1 at 2.79, 1 at 2.86 and 4 at 2.88 Å)", "Ni3": "4 Ga at 2.43 Å, 4 Au at 2.70 Å and 5 Ni (1 at 2.79 and 4 at 2.88 Å)", "Au": "8 Ni at 2.70 Å and 4 Au at 2.88 Å", "Ga1": "8 Ni at 2.49 Å and 6 Ga (1 at 2.87, 4 at 2.88 and 1 at 2.89 Å)", "Ga2": "8 Ni (4 at 2.43 and 4 at 2.51 Å) and 5 Ga (4 at 2.88 and 1 at 2.89 Å)"}, "shortest_distances_of_other_pairs_Å": {"Au–Ga": 3.09}, "lowest_mixture_of_other_formulas": [{"formula": "Ni13Ga9", "space_group": "C2/m", "share_of_atoms": 0.55, "formation_energy_eV_per_atom": -0.376, "structure_is_from": "the Materials Project"}, {"formula": "NiGa", "space_group": "P6/mmm", "share_of_atoms": 0.35, "formation_energy_eV_per_atom": -0.402, "structure_is_by_analogy": true}, {"formula": "Au", "share_of_atoms": 0.1}], "energy_above_that_mixture_meV_per_atom": 54}, "structure": {"cell": {"a": 2.881, "c": 14.835}, "sites": [["Ni", "1a", 0, 0, 0], ["Ni", "2g", 0, 0, 0.1928], ["Ni", "2g", 0, 0, 0.3808], ["Au", "1d", 0.5, 0.5, 0.5], ["Ga", "2h", 0.5, 0.5, 0.0968], ["Ga", "2h", 0.5, 0.5, 0.2919]], "relaxed_in": "r²SCAN", "before_relaxation": {"source": "a calculated one from the Alexandria database", "space_group": "P4/mmm", "cell": {"a": 2.96, "c": 14.621}, "sites": [["Ni", "1a", 0, 0, 0], ["Ni", "2g", 0, 0, 0.1922], ["Ni", "2g", 0, 0, 0.3808], ["Au", "1d", 0.5, 0.5, 0.5], ["Ga", "2h", 0.5, 0.5, 0.0968], ["Ga", "2h", 0.5, 0.5, 0.2925]]}}, "notes_on_the_results": {"notes": ["The NiGa in the mixture lies 41 meV per atom below a measured form, which is in space group Pm-3m (COD 1523760).", "No lower state came from starting with parallel spins."]}, "run_times": {"relaxation_and_ground_state": ["The learned potential PET-OMat, first guess at the structure, which DFT may not use (10 atoms): 8 s on 4 vCPUs (Intel Xeon).", "r²SCAN single point, 5 runs (10 atoms): from 14 s (288 k-points, light settings) to 24 s (288 k-points, spin-polarised, light settings) on 4 vCPUs (Intel Xeon), summing to 94 s.", "r²SCAN relaxation (10 atoms, 324 k-points, 6 steps): 26 s on 4 vCPUs (Intel Xeon).", "r²SCAN relaxation (10 atoms, 864 k-points, 5 steps): 10 s on 16 vCPUs (AMD EPYC).", "r²SCAN single point with band energies (10 atoms, 392 k-points, bands at 175 k-points): 6 s on 16 vCPUs (AMD EPYC).", "r²SCAN single point with density of states (10 atoms, 162 k-points, 1,296-point k-mesh for the density of states): 40 s on 4 vCPUs (Intel Xeon).", "r²SCAN+SOC single point with density of states (10 atoms, 162 k-points, 1,296-point k-mesh for the density of states): 23 s on 16 vCPUs (AMD EPYC).", "Together these used 22 vCPU-minutes."]}}